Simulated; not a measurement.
{"formula": "Ti2Ni2Sn", "space_group": "P4_2/mnm", "property": "electric field gradients and quadrupole couplings", "method": {"name": "r²SCAN", "program": "our DFT code", "known_error": "In our tests on 74 crystals, 83 quadrupole couplings of various elements lay typically 10% from the measured ones, and within 25% four times in five, though small ones can be far off."}, "notes": ["The gradients are for atoms at rest. Vzz is the tensor's principal value of largest size. A coupling is the size of eQVzz/h, for the isotope's tabulated quadrupole moment Q (Stone, IAEA, INDC(NDS)-0833, 2021). A site's number counts its element's sites in the structure's order.", "Spin–orbit coupling is left out, which can move the gradients at and beside Sn. In our tests it moved some heavy elements' by next to nothing, and Bi's in Bi₂Se₃ by over half.", "The gradient at Ni is less sure than the known error says. In our repeats of gradients over 0.3 × 10²¹ V/m² that passed our other checks, our DFT code's and VASP's sizes differed by over a quarter at 17 of 48 sites of Ni and 12 of 44 of Ir, against 4% of all others."], "caution": "Some of these results are doubtful; see the notes after them.", "structure": {"cell": {"a": 6.767, "c": 6.413}, "sites": [["Ti", "4f", 0.1453, 0.1453, 0], ["Ti", "4g", 0.3168, 0.6832, 0], ["Ni", "8j", 0.3722, 0.3722, 0.2056], ["Sn", "4d", 0, 0.5, 0.25]], "relaxed_in": "r²SCAN", "starting_structure": "a calculated one from the Materials Cloud three-dimensional crystals database, as copied in the data set Massive Atomic Diversity"}, "values": {"sites": {"Ti1": {"Vzz_1e21_V_per_m2": 3.88, "asymmetry": 0.33, "Vzz_axis": "at right angles to c", "isotope": "49Ti", "quadrupole_coupling_size_MHz": 23.2, "highest_NQR_line_MHz": 4.91}, "Ti2": {"Vzz_1e21_V_per_m2": 4.38, "asymmetry": 0.92, "Vzz_axis": "at right angles to c", "isotope": "49Ti", "quadrupole_coupling_size_MHz": 26.2, "highest_NQR_line_MHz": 5.1}, "Ni": {"Vzz_1e21_V_per_m2": 2.53, "asymmetry": 0.91, "isotope": "61Ni", "quadrupole_coupling_size_MHz": 9.91, "highest_NQR_line_MHz": 5.59}, "Sn": {"Vzz_1e21_V_per_m2": 14.4, "asymmetry": 0.0}}}, "ground_state": {"method": "r²SCAN", "program": "our DFT code", "energy_above_hull_meV_per_atom": 13, "magnetic_order": "none"}, "notes_on_the_results": {"notes": ["At Ni and Sn, a coarser mesh of k-points may change the gradient by up to a quarter, or by 0.04 × 10²¹ V/m² where it is small.", "Where the asymmetry is near 1, Vzz's sign and axis say little.", "The remaining notes are on the crystal's structure and ground state.", "Learned potentials relaxed some other structures of this formula and put them higher, and DFT didn't calculate them, so one may still be lower."]}, "run_times": {"this_property": ["Our DFT code, r²SCAN single point with electric field gradients, 2 runs (20 atoms): 18 s (288 k-points) and 22 s (640 k-points) on 16 vCPUs (AMD EPYC)."]}}